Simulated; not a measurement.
{"formula": "Ta2O3(TeO3)2", "space_group": "P2_1/c", "property": "point defect", "of": {"defect": "interstitial H"}, "method": {"name": "DD-RSH-CAM supercell at one k-point, with the atoms held where r²SCAN left them after a search in PBEsol, and corrected for its size", "program": "VASP 6.6.1, with our DFT code for the band gap and the permittivities, and pydefect 0.10.1 for the correction", "known_error": "Hydrogen's levels were 0.13 eV from measured ones on average in eight semiconductors, though in wide gaps it came out deep where a shallow state is also seen."}, "notes": ["Charges from +1 to −1 were calculated, in a supercell of 104 atoms whose images lie 10.4 Å apart. There, at one mean-value k-point, away from Γ, VASP relaxed ten defect structures with PBEsol, and then, with r²SCAN, the best at each charge that the defect held. A relaxation stops, often at its first step in the second functional, once it is predicted to gain under 4 meV more in the first or 8 meV in the second, and that gain is counted. One that runs out of steps may have up to 50 meV left. The size correction (after Kumagai and Oba) uses a static permittivity of 20 to 27 by axis.", "Only its likeliest places were calculated, so a lower one may have been missed. Only the nearest neighbours are listed, so longer bonds may be left out.", "The remaining notes are on the crystal's structure and ground state.", "In a wide-gap oxide of Ti, V, Nb, Ta, Mo or W, the gap in r²SCAN is typically 0 to 15% below the measured edge of absorption, by our tests."], "caution": "Some of these results are doubtful; see the notes after them.", "values": {"host_band_gap_eV": 5.86, "stable_charges": [1, -1], "transition_levels": [{"charges": "+1/-1", "above_valence_band_eV": 4.55, "below_conduction_band_eV": 1.31}]}, "structure": {"cell": {"a": 7.155, "b": 7.557, "c": 14.731, "beta": 102.78}, "sites": [["Ta", "4e", 0.0538, 0.2011, 0.9329], ["Ta", "4e", 0.3671, 0.0042, 0.5986], ["Te", "4e", 0.1292, 0.6367, 0.8162], ["Te", "4e", 0.461, 0.064, 0.8338], ["O", "2a", 0, 0, 0], ["O", "2d", 0.5, 0, 0.5], ["O", "4e", 0.0946, 0.5923, 0.6886], ["O", "4e", 0.1142, 0.0977, 0.3531], ["O", "4e", 0.1751, 0.6705, 0.0526], ["O", "4e", 0.2076, 0.196, 0.5439], ["O", "4e", 0.2771, 0.0487, 0.7202], ["O", "4e", 0.2845, 0.065, 0.9104], ["O", "4e", 0.3986, 0.657, 0.8327], ["O", "4e", 0.4803, 0.1914, 0.3284]], "relaxed_in": "r²SCAN", "starting_structure": "a measured one from the Crystallography Open Database"}, "ground_state": {"method": "r²SCAN", "program": "our DFT code", "energy_above_hull_meV_per_atom": 0, "magnetic_order": "none"}, "notes_on_the_results": {"notes": ["VASP then ran DD-RSH-CAM on four of the defect's structures and on the perfect cell, with the atoms held. Those are the states that were stable in r²SCAN or might become so, and the hybrid hasn't tested any other charge. The valence-band top is the perfect cell's highest level, moved by r²SCAN's step from its k-point to the true top, and the gap of 5.9 eV is DD-RSH-CAM's by our DFT code. These values leave out spin–orbit coupling, which narrows the ground state's gap by 0.10 eV. DD-RSH-CAM's share of exact exchange falls from 100% at short range to 23% at long range, which is the inverse of the crystal's electronic permittivity, and is half way between at 0.4 Å. Where a band edge is made of d levels whose shell isn't full, DD-RSH-CAM's gap can be far too wide: by 1 to 3 eV in the monoxides from MnO to NiO (Liu et al., 2020, J. Phys.: Condens. Matter 32, 015502). In our tests it is 0.7 eV too wide in TiO₂, whose shell is empty, and in LiCoO₂, whose cobalt has no moment, it is 6.5 eV where HSE06 gives 4.2.", "As the Fermi level rises through the gap, the defect's charge goes from +1 to −1. (+1/−1) lies 4.55 eV above the valence-band top and 1.31 eV below the conduction-band bottom. It takes more than one electron at once (negative U), and there the charge 0 lies 0.36 eV higher.", "Counting from the valence-band top, the study from r²SCAN's energies, in HSE06's gap of 4.7 eV, has (+1/−1) at 3.59 eV. That puts (+1/−1) 1.08 eV below HSE06's conduction-band bottom.", "At a charge of +1, it has 1 O at 0.97 Å. At a charge of −1, it has 1 Te at 1.68 Å.", "At a charge of 0, DD-RSH-CAM leaves a force of 1.2 eV/Å, net of any in the perfect cell, on an atom of a localised state that misses being stable by 0.36 eV, so that state might gain up to some tenths of an eV by relaxing."]}, "run_times": {"this_property": ["Our DFT code, r²SCAN DFPT permittivity and Born charges with their ground state (52 atoms, 18 k-points, further k-points of its own for the field's response): 6 s on one H100 GPU.", "Our DFT code, RPA@r²SCAN dielectric matrix at one q-point with its ground state (52 atoms, 2 k-points, 3,240 empty bands, 100 eV screening cutoff): 9.8 min on 16 vCPUs (Intel Xeon).", "Our DFT code, DD-RSH-CAM single point (52 atoms, 8 k-points): 5.1 min on 32 vCPUs (Intel Xeon).", "Our DFT code, DD-RSH-CAM's screened stand-in single point with band energies (52 atoms, 8 k-points, bands at 2 k-points): 5.0 min on 32 vCPUs (Intel Xeon).", "Our DFT code, r²SCAN single point (52 atoms, 18 k-points): 15 s on 16 vCPUs (Intel Xeon).", "Our DFT code, HSE06 single point with band energies (52 atoms, 8 k-points, bands at 2 k-points): 2.1 min on 32 vCPUs (AMD EPYC).", "Our DFT code, r²SCAN single point with band energies (52 atoms, 24 k-points, bands at 4 k-points): 11 s on 16 vCPUs (AMD EPYC).", "Our DFT code, r²SCAN DFPT Γ-point phonons, permittivity and Born charges with their ground state (52 atoms, 18 k-points, further k-points of its own for the field's response): 2.8 min on 16 vCPUs (AMD EPYC).", "pydefect, finite-size charge corrections, 17 runs: 1 to 6 s each on 4 vCPUs (AMD EPYC), summing to 42 s.", "Its runs, timed or not, include those on the perfect crystal, and the semilocal search for the defect's structures."]}}